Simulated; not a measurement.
{"material": "amorphous Ge₆Se₉₄", "family": "infrared chalcogenide glasses", "design": {"base": "Se", "second": "Ge", "second_percent": 6, "third": null, "third_percent": 0, "fourth": null, "fourth_percent": 0}, "nominal_atomic_percent": {"Ge": 6.0, "Se": 94.0}, "method": "One cell of this glass, which learned potentials quenched from the melt and DFT then relaxed. One cell's values scatter about the glass's. The melts were cooled under a load, which was chosen to bring six trial glasses near their measured densities. So fast a quench leaves more disorder than a real glass has, and the composition may really crystallise or unmix. VASP then calculated the cells in r²SCAN+rVV10 at one k-point, without spin. A cell counts as relaxed if no force is over 0.15 eV/Å. A learned potential proposes how the ions follow a strain or a field, and directions in which it slides are pinned. That can leave one cell's modulus a fifth too high. The moduli are Voigt's averages, an upper bound. Neighbours are counted within 0.4 Å of the sum of their covalent radii but not across four-membered rings, and their means are over the atoms. The mean bond length averages each kind of bond's median. The formation energy is from the elements' crystals and molecules, whose runs had their own cutoff and k-meshes, with no correction. The electrons' responses are plain r²SCAN's. The spectrum is of independent electrons on a finer mesh, with the empty bands raised by HSE06's shift. Tauc's line is fitted where α is 100,000 to 400,000 per cm. The index is at 1550 nm, from that spectrum alone. The index leaves out the defects' absorption, below the Tauc gap or under 0.25 eV in r²SCAN. A nearly gapless cell's index can be a fifth from the others'.", "check_against_measurements": {"summary": "Against measurements on chalcogenide films and glasses, this method's mean error, and its root-mean-square error in a change, were: density 3% low and 4% (32 cases, and 1 with no value); Young's modulus 14% low and 20% (32 cases); index 7% high and 11% (18 cases); dielectric constant κ 4% high and 24% (8 cases, and 2 with no value); Tauc gap 22% low and 29% (27 cases). Over amorphous materials of all sorts, they were 1% high and 2% for 50 bond lengths, and 1% high and 13% for 53 coordination numbers. Between like materials the Tauc gap did no better than predicting no change. There were too few cases to judge dielectric constant κ. No formation energy or thermal conductivity was compared.", "properties": {"density": {"bar": "met", "least_change_taken_as_resolved": "10%"}, "Young's modulus": {"bar": "missed, with an error in a change of 20%, against a bar of 13% and 44% for predicting no change", "least_change_taken_as_resolved": "22%"}, "refractive index": {"bar": "missed, with an error in a change of 11%, against a bar of 3.5% and 22% for predicting no change", "least_change_taken_as_resolved": "13%"}, "mean bond length": {"bar": "missed, with an error in a change of 2.7% among films, against a bar of 2% and 22% for predicting no change", "least_change_taken_as_resolved": "4%"}, "mean coordination number": {"bar": "missed, with an error in a change of 13% (15% among films), against a bar of 10% and 69% for predicting no change", "least_change_taken_as_resolved": "17%"}}, "failed": {"Tauc gap, between like materials": "an error in a change of 29%, against a bar of 9% and 24% for predicting no change"}}, "atoms_in_the_cell": {"Ge": 6, "Se": 94}, "density_g_per_cm3": 4.161, "youngs_modulus_gpa": 10.237, "mean_coordination": 2.12, "mean_bond_length_angstrom": 2.364, "formation_energy_ev_per_atom": 0.044, "static_dielectric_constant": 7.944, "refractive_index": 2.602, "tauc_gap_ev": 1.429, "bulk_modulus_gpa": 9.853, "shear_modulus_gpa": 3.858, "electronic_dielectric_constant": 6.688, "hse06_gap_between_levels_at_gamma_ev": 1.958, "failures": [], "structure_from_the_learned_potential": {"cubic_cell_side_angstrom": 14.657, "positions_angstrom": {"Ge": [[12.125, 2.312, 1.201], [12.056, 7.188, 12.024], [4.172, 0.063, 7.772], [9.732, 14.504, 7.377], [6.361, 1.27, 10.442], [9.556, 11.401, 5.95]], "Se": [[11.547, 6.194, 4.477], [11.949, 8.686, 10.141], [4.702, 8.912, 6.752], [13.582, 5.348, 12.007], [9.439, 4.424, 8.913], [2.162, 3.675, 12.691], [12.503, 1.268, 13.717], [8.847, 10.765, 10.306], [9.224, 11.648, 0.234], [9.755, 4.286, 12.37], [2.158, 10.703, 8.126], [8.568, 3.028, 7.247], [6.085, 3.238, 13.508], [11.088, 4.43, 1.081], [1.838, 3.09, 4.737], [11.358, 12.493, 14.232], [0.01, 10.332, 8.753], [12.052, 2.463, 9.816], [9.134, 9.394, 14.327], [1.772, 11.565, 2.712], [8.737, 1.479, 10.714], [12.964, 8.324, 13.937], [14.089, 10.065, 12.834], [9.542, 14.178, 9.753], [11.013, 0.595, 2.511], [6.988, 11.439, 3.362], [4.82, 8.505, 9.063], [5.233, 4.716, 11.762], [1.343, 0.172, 2.207], [6.642, 7.749, 6.112], [6.528, 6.552, 12.383], [7.581, 4.708, 4.429], [13.007, 2.751, 4.477], [4.269, 7.151, 2.777], [10.086, 9.148, 6.49], [8.468, 2.731, 3.482], [1.947, 0.784, 4.441], [9.124, 3.888, 14.578], [2.047, 12.228, 6.225], [2.864, 12.19, 13.831], [6.497, 12.15, 12.827], [5.396, 1.179, 12.655], [1.079, 8.823, 11.636], [10.342, 6.255, 7.797], [5.706, 13.899, 9.435], [2.184, 5.882, 9.573], [12.666, 0.462, 4.188], [9.74, 6.605, 12.159], [0.557, 12.815, 11.347], [13.257, 0.561, 9.148], [4.27, 12.89, 6.217], [7.298, 6.202, 2.606], [6.153, 13.048, 1.939], [13.815, 8.34, 7.481], [1.052, 7.515, 6.456], [12.263, 5.478, 6.641], [1.743, 2.505, 8.909], [1.457, 13.939, 13.322], [14.504, 11.017, 1.552], [11.269, 12.755, 6.886], [6.849, 1.95, 1.99], [10.461, 1.888, 6.427], [4.478, 6.193, 9.15], [8.116, 8.749, 7.707], [8.6, 8.106, 3.08], [12.54, 11.391, 2.861], [10.993, 10.522, 11.261], [7.146, 10.103, 11.788], [10.549, 0.003, 13.605], [14.023, 3.194, 2.382], [5.187, 2.044, 6.966], [2.7, 2.087, 11.093], [0.824, 2.732, 14.378], [13.094, 13.58, 10.868], [5.415, 0.392, 3.014], [2.063, 9.626, 4.099], [2.109, 7.608, 13.291], [1.968, 7.842, 2.631], [1.39, 5.415, 7.423], [4.031, 4.875, 2.306], [13.094, 7.724, 3.711], [9.347, 11.741, 3.593], [7.538, 11.852, 7.08], [10.241, 8.261, 1.421], [4.024, 8.957, 13.828], [7.704, 14.051, 6.209], [13.403, 4.401, 9.872], [4.068, 3.809, 4.402], [12.85, 9.928, 4.669], [4.38, 12.621, 11.974], [5.476, 7.25, 14.405], [2.624, 1.489, 0.816], [5.564, 3.099, 9.071], [1.833, 0.285, 8.251]]}}, "structure_relaxed_by_dft": {"cubic_cell_side_angstrom": 14.638, "positions_angstrom": {"Ge": [[12.15, 2.285, 1.299], [12.033, 7.242, 11.726], [4.116, 0.053, 7.815], [9.654, 14.369, 7.412], [6.336, 1.149, 10.489], [9.472, 11.316, 5.837]], "Se": [[11.349, 6.012, 4.413], [11.723, 8.879, 9.961], [4.563, 8.971, 6.608], [13.696, 5.541, 11.518], [9.27, 4.398, 8.865], [2.1, 3.887, 12.805], [12.642, 1.228, 13.819], [8.449, 10.56, 10.163], [9.335, 11.578, 0.154], [9.928, 4.199, 12.304], [2.024, 10.714, 8.236], [8.556, 3.028, 7.119], [6.147, 3.174, 13.494], [11.187, 4.44, 1.078], [1.907, 3.134, 4.824], [11.496, 12.477, 14.282], [14.51, 10.275, 8.838], [11.943, 2.372, 9.91], [9.265, 9.34, 14.158], [1.734, 11.568, 2.776], [8.718, 1.387, 10.697], [12.973, 8.211, 13.715], [14.07, 10.053, 12.728], [9.483, 14.016, 9.783], [10.962, 0.622, 2.587], [7.019, 11.454, 3.169], [4.93, 8.653, 8.91], [5.267, 4.712, 11.863], [1.601, 0.245, 2.207], [6.459, 7.856, 5.728], [6.663, 6.463, 12.551], [7.614, 4.815, 4.408], [13.081, 2.545, 4.648], [4.276, 7.216, 2.858], [9.961, 9.024, 6.258], [8.608, 2.854, 3.491], [2.14, 0.861, 4.494], [9.216, 4.019, 14.513], [1.834, 12.283, 6.381], [2.858, 12.278, 14.05], [6.481, 11.981, 12.878], [5.373, 1.092, 12.722], [1.215, 8.909, 11.604], [10.258, 6.237, 7.791], [5.654, 13.786, 9.439], [2.365, 6.075, 9.704], [12.703, 0.307, 4.148], [9.776, 6.472, 11.746], [0.601, 12.804, 11.389], [13.195, 0.508, 9.231], [4.083, 12.863, 6.225], [7.27, 6.208, 2.53], [6.246, 13.17, 1.827], [13.731, 8.311, 7.503], [1.002, 7.498, 6.517], [12.107, 5.399, 6.581], [1.714, 2.521, 9.104], [1.486, 13.979, 13.339], [14.614, 10.85, 1.455], [11.167, 12.591, 6.92], [6.982, 2.067, 2.015], [10.459, 1.773, 6.521], [4.651, 6.353, 9.236], [7.951, 8.66, 7.426], [8.606, 8.114, 2.915], [12.518, 11.115, 2.558], [10.639, 10.649, 11.045], [6.91, 9.882, 11.802], [10.674, 14.629, 13.555], [14.024, 3.159, 2.55], [5.163, 2.029, 7.035], [2.769, 2.282, 11.265], [0.775, 2.969, 14.505], [13.089, 13.531, 10.978], [5.552, 0.481, 3.004], [2.028, 9.702, 4.297], [2.256, 7.739, 13.293], [1.937, 7.817, 2.967], [1.457, 5.483, 7.636], [4.01, 4.956, 2.354], [13.0, 7.466, 3.674], [9.364, 11.744, 3.48], [7.414, 11.763, 6.906], [10.294, 8.167, 1.291], [4.182, 9.051, 13.891], [7.654, 14.014, 6.177], [13.201, 4.326, 9.563], [4.121, 3.906, 4.465], [12.75, 9.721, 4.461], [4.382, 12.655, 12.158], [5.535, 7.262, 14.489], [2.666, 1.745, 0.846], [5.464, 3.005, 9.19], [1.818, 0.295, 8.473]]}}, "run_times": ["melt and quench on a learned NEP in LAMMPS, and an anneal on PET-MAD-S 1.6, 6 runs (100 atoms): 904 to 954 s each on 4 vCPUs (AMD EPYC).", "r²SCAN+rVV10 relaxation in VASP, 6 runs (100 atoms): 637 to 1,082 s each on 16 vCPUs (AMD EPYC, Intel Xeon).", "r²SCAN response to a field in VASP, 2 runs (100 atoms): 2,117 to 2,390 s each on 16 vCPUs (AMD EPYC).", "r²SCAN+rVV10 force constants in VASP, 2 runs (100 atoms): 416 to 442 s each on 16 vCPUs (Intel Xeon).", "r²SCAN+rVV10 elastic constants in VASP, 6 runs (100 atoms): 895 to 1,852 s each on 16 vCPUs (AMD EPYC, Intel Xeon).", "HSE06 levels in VASP, 4 runs (100 atoms): 162 to 1,899 s each on 16 vCPUs (AMD EPYC, Intel Xeon).", "r²SCAN optical spectrum in VASP, 4 runs (100 atoms): 315 to 759 s each on 16 vCPUs (AMD EPYC, Intel Xeon).", "r²SCAN response to a field in VASP, with no result, 2 runs: 88 to 89 s each on 16 vCPUs (Intel Xeon)."]}